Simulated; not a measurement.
{"formula": "ZnN4H8Te", "space_group": "P2_1", "property": "orbital make-up of the electronic states", "method": {"name": "r²SCAN+rVV10, with Löwdin's projections of the states", "program": "our DFT code", "known_error": "In our tests on 61 crystals, our DFT code and VASP agreed within 0.05 eV on a centre and 1 point on a share nine times in ten, but another choice of orbitals often changes a share by 10 to 60% of itself, and typically moves a centre by 0.1 eV, or by 0.3 for an early metal's d and 0.7 for a metal's p."}, "notes": ["Our DFT code projects the states on free atoms' orbitals, made orthogonal by Löwdin's method, and our own script averages over energy, so counts and shares are approximate.", "A shell's centre is the mean energy of the middle 80% of its filled states, over all its element's atoms, and its marks are the means around their 10% and 90% points. Its count includes its share of the bonds, so a formally empty shell has one too.", "What a shell has below the lowest energy that is counted, as in the 2s bands of N, O and F, is left out, so its count can be short.", "In our tests against measurement (in arXiv:1505.05245 and arXiv:2007.11150), r²SCAN put the d states of Zn and Cd 1.6 to 3.2 eV too high.", "Energies are from the valence-band top, and states are counted down to −12 eV, or −17 for Zn 3d and Te 5s. A shell may have gaps between its marks, so its centre is a mean and needn't be a level. Weight in a distant band can pull a mark far out, and the centre too.", "The shares of the highest filled and the lowest empty state are means over any states that are degenerate with them. Those within 0.3 eV can differ, since a flatter band nearby can outweigh that state.", "These states are calculated without spin–orbit coupling, which would split Te 5p.", "The remaining notes are on the crystal's structure and ground state.", "The gap in r²SCAN+rVV10 is typically 20 to 30% too narrow, by our tests."], "caution": "Some of these results are doubtful; see the notes after them.", "structure": {"cell": {"a": 7.144, "b": 11.327, "c": 7.298, "beta": 101.58}, "sites": [["Zn", "2a", 0.063, 0, 0.1004], ["Zn", "2a", 0.4079, 0.4274, 0.6722], ["N", "2a", 0.1104, 0.5709, 0.4259], ["N", "2a", 0.1547, 0.1731, 0.075], ["N", "2a", 0.1618, 0.9413, 0.8679], ["N", "2a", 0.1688, 0.815, 0.8536], ["N", "2a", 0.2438, 0.2834, 0.5627], ["N", "2a", 0.2878, 0.1816, 0.6839], ["N", "2a", 0.3134, 0.5519, 0.4639], ["N", "2a", 0.3301, 0.211, 0.1972], ["H", "2a", 0.0481, 0.2274, 0.1036], ["H", "2a", 0.0691, 0.9731, 0.7516], ["H", "2a", 0.0694, 0.5701, 0.5521], ["H", "2a", 0.0853, 0.6541, 0.3714], ["H", "2a", 0.1022, 0.3022, 0.5527], ["H", "2a", 0.1652, 0.1873, 0.9382], ["H", "2a", 0.268, 0.2628, 0.431], ["H", "2a", 0.2369, 0.7935, 0.7478], ["H", "2a", 0.2503, 0.7845, 0.9755], ["H", "2a", 0.2774, 0.1073, 0.6023], ["H", "2a", 0.294, 0.9767, 0.8685], ["H", "2a", 0.3474, 0.5243, 0.3408], ["H", "2a", 0.3677, 0.2902, 0.146], ["H", "2a", 0.3835, 0.6304, 0.4963], ["H", "2a", 0.4281, 0.1883, 0.7482], ["H", "2a", 0.433, 0.1518, 0.1796], ["Te", "2a", 0.2525, 0.8809, 0.3772], ["Te", "2a", 0.3103, 0.5063, 0.9701]], "relaxed_in": "r²SCAN+rVV10", "starting_structure": "a measured one from the Crystallography Open Database"}, "values": {"filled_shells": {"Zn 3d": {"electrons_per_atom": 10.0, "centre_eV": -5.92, "lower_mark_eV": -6.4, "upper_mark_eV": -5.2}, "N 2p": {"electrons_per_atom": 3.9, "centre_eV": -6.09, "lower_mark_eV": -8.9, "upper_mark_eV": -1.9}, "H 1s": {"electrons_per_atom": 0.5, "centre_eV": -7.42, "lower_mark_eV": -9.1, "upper_mark_eV": -2.7}, "Te 5s": {"electrons_per_atom": 1.9, "centre_eV": -9.81, "lower_mark_eV": -10.2, "upper_mark_eV": -7.1}, "Te 5p": {"electrons_per_atom": 5.2, "centre_eV": -0.9, "lower_mark_eV": -2.9, "upper_mark_eV": -0.2}}, "shares_within_0.3_eV_of_the_valence_band_top_percent": {"Te 5p": 87, "N 2p": 7, "H 1s": 2, "Zn 3d": 2, "the rest": 3}, "shares_within_0.3_eV_of_the_conduction_band_bottom_percent": {"H 1s": 30, "N 2p": 9, "Te 5s": 7, "Te 5p": 5, "the rest": 48}, "shares_of_the_highest_filled_state_percent": {"Te 5p": 88, "N 2p": 8, "Zn 3d": 1, "H 1s": 1, "the rest": 2}, "shares_of_the_lowest_empty_state_percent": {"H 1s": 31, "N 2p": 9, "Te 5s": 9, "Te 5p": 4, "the rest": 47}}, "ground_state": {"method": "r²SCAN+rVV10", "program": "our DFT code", "energy_above_hull_meV_per_atom": 157, "magnetic_order": "none"}, "notes_on_the_results": {"notes": ["The rest of the states lies in shells that aren't named, such as most elements' outer s, or in no orbital, as between the atoms. At the conduction-band bottom it is so large that the named shells are a poor description. Most metals' empty p shells aren't projected on, so their neighbours' counts and shares take in part of that weight.", "The remaining notes are on the crystal's structure and ground state.", "Learned potentials relaxed some other structures of this formula and put them higher, and DFT didn't calculate them, so one may still be lower."]}, "run_times": {"this_property": ["Our DFT code, r²SCAN+rVV10 single point with density of states (56 atoms, 48 k-points, 320-point k-mesh for the density of states): 2.5 min on 16 vCPUs (AMD EPYC)."]}}